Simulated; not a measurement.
{"series": "Capture at the levels of Ca_Hf–S_O in monoclinic HfO₂", "what_changes": "the charge", "about": "These values are gathered from the members' own records, and the series may have further members that aren't given here. A pair of members is compared in the methods that have both. The methods disagree on it if two put it in opposite orders, each by more than any stated margin, and it's otherwise too close to tell if one is within that margin. Signs are counted likewise. A percentage is null where the mean size is within the margin. Agreement between methods doesn't show that they're right.", "quantities": [{"quantity": "the level above the valence band, in eV", "methods_and_checks": ["DFT, in supercells of 120 to 224 sites, with the screened hybrid HSE06, r²SCAN with 1/ε∞ of exact exchange (DD-r²SCAN), the middle-range hybrid HISS and plain r²SCAN. Each has its own band edges and its own curves, along the line between the two charges' minima. A small v is a vacancy. HSE06's levels passed their lab check, missing 55 measured ones, mostly in Si, Ge and GaN, by 0.13 eV on average (10% of the gap), while HISS's and r²SCAN's failed it. HSE06's differences within a host missed by 0.14 eV, nearly their own mean size, its only three in oxides were about 0.4 eV too shallow, and no gate oxide or silicon nitride was checked."], "members": [{"member": "(+3/+2)", "note": "It lies on site 2 of O's 2 kinds (3 Hf at a mean 2.08 Å in the crystal). +3 is never the stable charge. Its own record has further notes. In Ca_Hf–S_O(+3), S has left its site. In Ca_Hf–S_O(+2), S has left its site.", "HSE06": 0.94, "DD-r²SCAN": 1.38, "HISS": 1.38, "r²SCAN": 0.31}, {"member": "(+2/+1)", "note": "It lies on site 2 of O's 2 kinds (3 Hf at a mean 2.08 Å in the crystal). +1 is never the stable charge. Its own record has further notes. In Ca_Hf–S_O(+2), S has left its site. In Ca_Hf–S_O(+1), S has left its site.", "HSE06": 2.32, "DD-r²SCAN": 2.69, "HISS": 2.96, "r²SCAN": 1.37}, {"member": "(-1/-2)", "note": "It lies on site 2 of O's 2 kinds (3 Hf at a mean 2.08 Å in the crystal). -1 is never the stable charge. Its own record has further notes. In Ca_Hf–S_O(-1), S has left its site.", "HSE06": 2.25, "DD-r²SCAN": 2.68, "HISS": 2.78, "r²SCAN": 1.55}], "agreement": {"margin": 0.03, "all methods": {"on_each_member's_sign": {"disagree": 0}}, "DD-r²SCAN against HSE06": {"on_each_member's_sign": {"disagree": 0}, "on_each_pair's_order": {"disagree": 0}, "mean_difference": 0.413, "mean_absolute_difference_as_percent_of_the_mean_size": 22.5, "mean_absolute_difference_in_changes_between_members_as_percent_of_their_mean_size": 5.1}, "HISS against HSE06": {"on_each_member's_sign": {"disagree": 0}, "on_each_pair's_order": {"disagree": 0}, "mean_difference": 0.537, "mean_absolute_difference_as_percent_of_the_mean_size": 29.2, "mean_absolute_difference_in_changes_between_members_as_percent_of_their_mean_size": 14.5}, "r²SCAN against HSE06": {"on_each_member's_sign": {"disagree": 0}, "mean_difference": -0.76, "mean_absolute_difference_as_percent_of_the_mean_size": 41.4, "mean_absolute_difference_in_changes_between_members_as_percent_of_their_mean_size": 23.2}}}, {"quantity": "the mean of the two charges' relaxation energies, in eV", "methods_and_checks": ["DFT, in supercells of 120 to 224 sites, with the screened hybrid HSE06, r²SCAN with 1/ε∞ of exact exchange (DD-r²SCAN), the middle-range hybrid HISS and plain r²SCAN. Each has its own band edges and its own curves, along the line between the two charges' minima. A small v is a vacancy. These missed their lab check: 20 in HSE06, mostly in GaN, were too large by 0.17 eV on average (53% of their mean), as an offset and not a factor, though changes within a host were good to 28%."], "members": [{"member": "(+3/+2)", "note": "It lies on site 2 of O's 2 kinds (3 Hf at a mean 2.08 Å in the crystal). +3 is never the stable charge. Its own record has further notes. In Ca_Hf–S_O(+3), S has left its site. In Ca_Hf–S_O(+2), S has left its site. r²SCAN's rests on an extended curve.", "HSE06": 1.2, "DD-r²SCAN": 1.28, "HISS": 1.34, "r²SCAN": 1.04}, {"member": "(+2/+1)", "note": "It lies on site 2 of O's 2 kinds (3 Hf at a mean 2.08 Å in the crystal). +1 is never the stable charge. Its own record has further notes. In Ca_Hf–S_O(+2), S has left its site. In Ca_Hf–S_O(+1), S has left its site.", "HSE06": 2.44, "DD-r²SCAN": 2.55, "HISS": 2.73, "r²SCAN": 2.17}, {"member": "(-1/-2)", "note": "It lies on site 2 of O's 2 kinds (3 Hf at a mean 2.08 Å in the crystal). -1 is never the stable charge. Its own record has further notes. In Ca_Hf–S_O(-1), S has left its site.", "HSE06": 1.18, "DD-r²SCAN": 1.21, "HISS": 1.26, "r²SCAN": 1.04}], "agreement": {"margin": 0.03, "all methods": {"on_each_member's_sign": {"disagree": 0}, "on_each_pair's_order": {"disagree": 0}}, "DD-r²SCAN against HSE06": {"on_each_member's_sign": {"disagree": 0}, "on_each_pair's_order": {"disagree": 0}, "mean_difference": 0.0733, "mean_absolute_difference_as_percent_of_the_mean_size": 4.6, "mean_absolute_difference_in_changes_between_members_as_percent_of_their_mean_size": 6.3}, "HISS against HSE06": {"on_each_member's_sign": {"disagree": 0}, "on_each_pair's_order": {"disagree": 0}, "mean_difference": 0.17, "mean_absolute_difference_as_percent_of_the_mean_size": 10.6, "mean_absolute_difference_in_changes_between_members_as_percent_of_their_mean_size": 16.7}, "r²SCAN against HSE06": {"on_each_member's_sign": {"disagree": 0}, "on_each_pair's_order": {"disagree": 0}, "mean_difference": -0.19, "mean_absolute_difference_as_percent_of_the_mean_size": 11.8, "mean_absolute_difference_in_changes_between_members_as_percent_of_their_mean_size": 10.3}}}, {"quantity": "the classical barrier to capturing an electron, in eV, where the level is in the gap and the curves give one under 2.5", "methods_and_checks": ["DFT, in supercells of 120 to 224 sites, with the screened hybrid HSE06, r²SCAN with 1/ε∞ of exact exchange (DD-r²SCAN), the middle-range hybrid HISS and plain r²SCAN. Each has its own band edges and its own curves, along the line between the two charges' minima. A small v is a vacancy. These missed their lab check: half of 16 in HSE06 were 0.12 to 2.3 eV where the measured activation energy is under 0.09, so a high one doesn't show that the real capture is slow."], "members": [{"member": "(+3/+2)", "note": "It lies on site 2 of O's 2 kinds (3 Hf at a mean 2.08 Å in the crystal). +3 is never the stable charge. Its own record has further notes. In Ca_Hf–S_O(+3), S has left its site. In Ca_Hf–S_O(+2), S has left its site. DD-r²SCAN's and HISS's rest on an extended curve."}, {"member": "(+2/+1)", "note": "It lies on site 2 of O's 2 kinds (3 Hf at a mean 2.08 Å in the crystal). +1 is never the stable charge. Its own record has further notes. In Ca_Hf–S_O(+2), S has left its site. In Ca_Hf–S_O(+1), S has left its site. HSE06's and r²SCAN's rest on an extended curve.", "HSE06": 0.05, "r²SCAN": 0.04}, {"member": "(-1/-2)", "note": "It lies on site 2 of O's 2 kinds (3 Hf at a mean 2.08 Å in the crystal). -1 is never the stable charge. Its own record has further notes. In Ca_Hf–S_O(-1), S has left its site."}]}, {"quantity": "the classical barrier to capturing a hole, in eV, where the level is in the gap and the curves give one under 2.5", "methods_and_checks": ["DFT, in supercells of 120 to 224 sites, with the screened hybrid HSE06, r²SCAN with 1/ε∞ of exact exchange (DD-r²SCAN), the middle-range hybrid HISS and plain r²SCAN. Each has its own band edges and its own curves, along the line between the two charges' minima. A small v is a vacancy. These missed their lab check: half of 16 in HSE06 were 0.12 to 2.3 eV where the measured activation energy is under 0.09, so a high one doesn't show that the real capture is slow."], "members": [{"member": "(+3/+2)", "note": "It lies on site 2 of O's 2 kinds (3 Hf at a mean 2.08 Å in the crystal). +3 is never the stable charge. Its own record has further notes. In Ca_Hf–S_O(+3), S has left its site. In Ca_Hf–S_O(+2), S has left its site.", "HSE06": 0.0, "DD-r²SCAN": 0.02, "HISS": 0.01}, {"member": "(+2/+1)", "note": "It lies on site 2 of O's 2 kinds (3 Hf at a mean 2.08 Å in the crystal). +1 is never the stable charge. Its own record has further notes. In Ca_Hf–S_O(+2), S has left its site. In Ca_Hf–S_O(+1), S has left its site.", "HSE06": 0.0, "DD-r²SCAN": 0.03, "HISS": 0.02, "r²SCAN": 0.07}, {"member": "(-1/-2)", "note": "It lies on site 2 of O's 2 kinds (3 Hf at a mean 2.08 Å in the crystal). -1 is never the stable charge. Its own record has further notes. In Ca_Hf–S_O(-1), S has left its site. r²SCAN's rests on an extended curve."}]}]}